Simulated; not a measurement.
{"formula": "IrSnP", "space_group": "P2_1/c", "property": "Mössbauer parameters", "of": {"nucleus": "193Ir"}, "method": {"name": "r²SCAN", "program": "dft", "known_error": "These runs use's own PAW data, which differ from the ground state's."}, "notes": ["Spin–orbit coupling is left out, which can move the gradients at and beside Ir and Sn. In our tests it moved some heavy elements' by next to nothing, and Bi's in Bi₂Se₃ by over half."], "structure": {"cell": {"a": 6.252, "b": 6.162, "c": 6.329, "beta": 110.45}, "sites": [["Ir", "4e", 0.1956, 0.0274, 0.194], ["Sn", "4e", 0.3509, 0.6254, 0.1278], ["P", "4e", 0.1472, 0.1371, 0.8318]], "relaxed_in": "r²SCAN", "starting_structure": "a calculated one from the Alexandria database"}, "values": {"sites": {"Ir": {"isomer_shift_mm_per_s": 0.21, "quadrupole_splitting_mm_per_s": -0.55, "Vzz_1e21_V_per_m2": -3.32, "asymmetry": 0.69, "Vzz_axis": "at 28° to its shortest bond (to P)"}}}, "ground_state": {"method": "r²SCAN", "program": "dft", "energy_above_hull_meV_per_atom": 83, "magnetic_order": "none"}, "notes_on_the_results": {"notes": ["The parameters are for atoms at rest. Velocities are for the γ ray of 73 keV. The splitting has the sign of eQVzz, for the ground level's tabulated quadrupole moment Q of +751 mb (Stone, IAEA, INDC(NDS)-0833, 2021).", "At Ir, a coarser mesh of k-points changes the quadrupole splitting by 0.03 mm/s.", "By Löwdin's projections in the DFT code, Ir's d orbitals hold 8.06 electrons, and dxy + dx²−y² − (dxz + dyz)/2 − dz² is −0.14, with z along the axis of Vzz. These counts move charge from anions to cations, so they compare only between sites with like neighbours, and to about 0.03 electron. A positive imbalance makes Vzz more positive, but uneven p orbitals, which aren't counted, often outweigh it.", "The isomer shift is against Ir metal, from the density at the nucleus by a straight line that is fitted to the measured shifts of 7 sites. So few sites make the known error itself unsure, and five of them are complex ions, which we calculated in salts of our own choice."]}, "run_times": {"this_property": ["r²SCAN single point with electric field gradients (12 atoms, 864 k-points): 3.6 min on 4 vCPUs (Intel Xeon).", "r²SCAN single point with electric field gradients on a coarser k-mesh as a check (12 atoms, 392 k-points): 90 s on 4 vCPUs (Intel Xeon).", "r²SCAN single point (12 atoms, 392 k-points): 14 s on 16 vCPUs (AMD EPYC).", "Together these used 24 vCPU-minutes."]}}